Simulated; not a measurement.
{"formula": "Ca4PtSn3", "space_group": "Pmm2", "property": "electric field gradients and quadrupole couplings", "method": {"name": "r²SCAN", "program": "dft", "known_error": "These runs use's own PAW data, which differ from the ground state's."}, "notes": ["The gradients are for atoms at rest. Vzz is the tensor's principal value of largest size. A coupling is the size of eQVzz/h, for the isotope's tabulated quadrupole moment Q (Stone, IAEA, INDC(NDS)-0833, 2021). A site's number counts its element's sites in the structure's order.", "Spin–orbit coupling is left out, which can move the gradients at and beside Pt and Sn. In our tests it moved some heavy elements' by next to nothing, and Bi's in Bi₂Se₃ by over half.", "We haven't compared a gradient at Pt with measurement, so the known error doesn't cover it."], "caution": "Some of these results are doubtful; see the notes after them.", "values": {"sites": {"Ca1": {"Vzz_1e21_V_per_m2": -1.16, "asymmetry": 1.0, "isotope": "43Ca", "quadrupole_coupling_size_MHz": 1.15, "highest_NQR_line_MHz": 0.219}, "Ca2": {"Vzz_1e21_V_per_m2": -1.33, "asymmetry": 0.08, "isotope": "43Ca", "quadrupole_coupling_size_MHz": 1.32, "highest_NQR_line_MHz": 0.282}, "Ca3": {"Vzz_1e21_V_per_m2": -0.7, "asymmetry": 0.11, "isotope": "43Ca", "quadrupole_coupling_size_MHz": 0.695, "highest_NQR_line_MHz": 0.149}, "Ca4": {"Vzz_1e21_V_per_m2": -1.23, "asymmetry": 0.02, "isotope": "43Ca", "quadrupole_coupling_size_MHz": 1.22, "highest_NQR_line_MHz": 0.261}, "Pt": {"Vzz_1e21_V_per_m2": -13.1, "asymmetry": 0.27, "Vzz_axis": "along a"}, "Sn1": {"Vzz_1e21_V_per_m2": -15.3, "asymmetry": 0.48}, "Sn2": {"Vzz_1e21_V_per_m2": -10.6, "asymmetry": 0.23}, "Sn3": {"Vzz_1e21_V_per_m2": -15.2, "asymmetry": 0.74}}}, "structure": {"cell": {"a": 4.392, "b": 4.712, "c": 11.163}, "sites": [["Ca", "1a", 0, 0, 0], ["Ca", "1b", 0, 0.5, 0.4631], ["Ca", "1c", 0.5, 0, 0.6998], ["Ca", "1d", 0.5, 0.5, 0.205], ["Pt", "1a", 0, 0, 0.2717], ["Sn", "1b", 0, 0.5, 0.7528], ["Sn", "1c", 0.5, 0, 0.4043], ["Sn", "1d", 0.5, 0.5, 0.9217]], "relaxed_in": "r²SCAN", "starting_structure": "a calculated one from the Alexandria database"}, "ground_state": {"method": "r²SCAN", "program": "dft", "energy_above_hull_meV_per_atom": 85, "magnetic_order": "none"}, "notes_on_the_results": {"notes": ["By Löwdin's projections in the DFT code, Pt's d orbitals hold 9.19 electrons, and dxy + dx²−y² − (dxz + dyz)/2 − dz² is +0.11, with z along the axis of Vzz. These counts move charge from anions to cations, so they compare only between sites with like neighbours, and to about 0.03 electron. A positive imbalance makes Vzz more positive, but uneven p orbitals, which aren't counted, often outweigh it.", "The gradient at Pt is what is left of large parts that cancel.", "At Ca1, Ca2, Ca3, Ca4, Sn1, Sn2 and Sn3, a coarser mesh of k-points may change the gradient by up to a quarter, or by 0.04 × 10²¹ V/m² where it is small.", "Where the asymmetry is near 1, Vzz's sign and axis say little."]}, "run_times": {"this_property": ["r²SCAN single point with electric field gradients (8 atoms, 1,800 k-points): 3.9 min on 4 vCPUs (Intel Xeon).", "r²SCAN single point with electric field gradients on a coarser k-mesh as a check (8 atoms, 840 k-points): 2.5 min on 4 vCPUs (Intel Xeon).", "r²SCAN single point (8 atoms, 384 k-points): 60 s on 4 vCPUs (Intel Xeon).", "Together these used 30 vCPU-minutes."]}}